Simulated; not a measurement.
{"formula": "C8H7FO2", "space_group": "P2_1/c", "property": "refractive index and optical absorption", "method": {"name": "r²SCAN+rVV10 by independent particles, moved to HSE06's gap, without excitons, local fields, phonons or spin–orbit coupling", "program": "dft", "known_error": "In our tests on three crystals of molecules or rare-gas atoms the refractive index was 6 to 9% too high, partly because their relaxed cells are denser than the measured ones."}, "notes": ["Local fields, which are strong in a molecule or a molecular ion, would lower the index most along its bonds, and can halve the birefringence, though they hardly changed a carbonate's.", "The onsets rest on HSE06's gap, which is too narrow in such crystals, and leave out excitons, which lower a real edge and so take back much of that error, or reverse it. In our two tests, that gap lay 0.3 and 0.4 eV above the measured edge of absorption.", "The remaining notes are on the crystal's structure and ground state.", "In a crystal of molecules, the gap in r²SCAN+rVV10 was typically 35 to 45% narrower than by G₀W₀ in our tests."], "structure": {"cell": {"a": 3.673, "b": 14.034, "c": 13.419, "beta": 105.53}, "sites": [["C", "4e", 0.0341, 0.2338, 0.0823], ["C", "4e", 0.0748, 0.2023, 0.5037], ["C", "4e", 0.1274, 0.6398, 0.4466], ["C", "4e", 0.1468, 0.2357, 0.6857], ["C", "4e", 0.1817, 0.5716, 0.3662], ["C", "4e", 0.2228, 0.1113, 0.5296], ["C", "4e", 0.2919, 0.1457, 0.7122], ["C", "4e", 0.3253, 0.0861, 0.6324], ["H", "4e", 0.0886, 0.0378, 0.1714], ["H", "4e", 0.1226, 0.7058, 0.5962], ["H", "4e", 0.1199, 0.2168, 0.2468], ["H", "4e", 0.2552, 0.063, 0.4698], ["H", "4e", 0.2802, 0.6066, 0.3057], ["H", "4e", 0.3778, 0.516, 0.4037], ["H", "4e", 0.3779, 0.1216, 0.7916], ["O", "4e", 0.0272, 0.727, 0.0958], ["O", "4e", 0.2194, 0.6149, 0.5392], ["F", "4e", 0.4675, -0.0021, 0.6573]], "relaxed_in": "r²SCAN+rVV10", "starting_structure": "a measured one from the Crystallography Open Database"}, "values": {"refractive_index_at_long_wavelengths": 1.76, "electronic_permittivity": 3.11, "refractive_index_at_589_nm": 1.82, "refractive_index_at_589_nm_by_polarisation": {"along a": 1.58, "perpendicular to the ab plane": 1.91, "along b": 1.96}, "birefringence_at_long_wavelengths": 0.326, "birefringence_at_589_nm": 0.381, "abbe_number": 16, "onset_of_direct_absorption_at_1_per_μm_eV": 3.77, "onset_above_band_gap_eV": 0.33, "onset_of_direct_absorption_at_10_per_μm_eV": 3.87, "direct_absorption_at_589_nm_per_μm": 0, "efficiency_of_an_ideal_solar_cell_0.5_μm_thick_by_direct_absorption_percent": 0.3}, "ground_state": {"method": "r²SCAN+rVV10", "program": "dft", "energy_above_hull_meV_per_atom": 219, "magnetic_order": "none"}, "notes_on_the_results": {"notes": ["Every transition is moved up by 0.77 eV, which makes the least direct gap 3.77 eV, as in HSE06. The band gap in HSE06 is 3.44 eV, and without phonons nothing is absorbed between the two.", "The transition across r²SCAN+rVV10's least direct gap, at Γ, is weak: its Kane energy 2|p|²/m is 0.30 eV, as a mean over polarisations. The first transition at that point whose mean Kane energy is 1 eV or more lies 0.14 eV higher.", "Some polarisation reaches 1 per μm at 3.77 eV, and at 4.29 eV all of them do, a spread of 0.52 eV. The first polarisation lies at 34° from a and the last at 42° from a, 76° apart.", "Up to 11 eV, the mean ε₂, smoothed by 0.1 eV, has 7 peaks, of which the lowest in energy and the most prominent are 2.3 at 4.4 eV, 7.1 at 5.0 eV, 2.8 at 6.5 eV and 2.0 at 7.4 eV.", "The remaining notes are on the crystal's structure and ground state.", "Its volume ends 5% smaller than in the measured structure from which it began. The calculation leaves out thermal and zero-point expansion."]}, "run_times": {"this_property": ["HSE06 single point with band energies (72 atoms, 20 k-points, bands at 6 k-points): 32 s on 32 vCPUs (AMD EPYC).", "r²SCAN+rVV10 single point with independent-particle optics (72 atoms, 28 k-points, 14-point k-mesh for the optics, 283 bands, k·p interpolation between the k-points): 75 s on 16 vCPUs (Intel Xeon).", "r²SCAN+rVV10 single point with independent-particle optics (72 atoms, 28 k-points, 1 k-point for the optics, 99 empty bands): 20 s on 16 vCPUs (AMD EPYC).", "Together these used 42 vCPU-minutes."]}}